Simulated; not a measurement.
{"material": "amorphous SiO₂/largely crystalline HfO₂ with an oxide layer of 50% Y and 50% Zr", "family": "dipole layers between amorphous silica and largely crystalline hafnia", "design": {"dopant": "Y", "codopant": "Zr", "share": 50}, "added_cations_1e14_per_cm2": {"Y": 3.63, "Zr": 3.63}, "method": "Learned potentials made this structure. NEP89 quenched the two films, and PET-MAD relaxed them, and then, with every mass set to 25 u, melted the middle of the stack at 5000 K, held it at 3200 K for 4.5 ps, cooled it to 1400 K in 9 ps and then to 100 K, and relaxed it. r²SCAN at 500 eV (PAW, Γ point, dipole correction) then relaxed it for up to 12 steps, towards 0.12 eV/Å. Atoms tagged 0 stayed where the potentials put them, and those tagged 2 moved as one body. The undoped stacks' and crystalline oxides' values were calculated beforehand in the DFT code, with the same PAW files. A threshold shift is the vacuum step of a blank, which is the same stack with a layer of HfO₂, less this stack's.", "check_against_measurements": "This method missed its check: for six elements, differences between mean shifts were 0.32 V off, where 0.25 was allowed and predicting no change gives 0.44. That supports a large change's direction, and not its size. The other quantities are unchecked. Measured with Y alone, in other stacks: −0.14 V for 0.1 nm of its oxide, and −0.22 V for 0.7 nm (Zheng et al., IEEE Transactions on Electron Devices, 2022). No measured shift was compared for Zr.", "limits": "There is no silicon channel, gate metal or fixed charge, and the layer was put at the interface by hand. The potentials have no explicit long-range electrostatics. PET-MAD's energies favour large dipoles more than r²SCAN's do, so it probably exaggerates differences between layers. The slab's free faces can set its gap. The melt's height is fixed by an assumed volume for each oxide, which the added thickness mostly repeats.", "note": "This is one small glass. Its step scatters from glass to glass by 0.6 to 1.2 V, depending on the layer, so only the mean of many is a prediction. A state's shares are as the DFT code divides it among the atoms, and another division would give other shares.", "zero_of_the_shifts": "The blank only adds HfO₂ to HfO₂, which should shift nothing, yet its vacuum step lies 0.26 ± 0.05 V from that of the stack with no layer, for an unknown cause. So the zero of these shifts is unsure by about that much, and those from the blank were mostly more negative than the measured ones.", "threshold_shift_of_all_cells_V": {"mean": -0.286, "standard_error": 0.068, "cells": 128, "mean_from_the_stack_with_no_layer": -0.021}, "r2SCAN": {"vacuum_step_hafnia_less_silica_eV": -1.666, "slab_gap_eV": 3.679, "highest_filled_state_shares": {"Si": 0.0, "O": 0.94, "Hf": 0.06, "Y": 0.0, "Zr": 0.0}, "lowest_empty_state_shares": {"Si": 0.0, "O": 0.44, "Hf": 0.56, "Y": 0.0, "Zr": 0.0}, "threshold_shift_V": 0.505, "largest_force_left_eV_per_angstrom": 0.087, "dopants": {"Y": {"effective_coordination_number": 5.9, "oxygen_bond_angstrom": 2.28, "share_of_its_oxygens_on_Si": 0.11, "share_of_its_oxygens_on_Hf": 0.84}, "Zr": {"effective_coordination_number": 5.69, "oxygen_bond_angstrom": 2.091, "share_of_its_oxygens_on_Si": 0.52, "share_of_its_oxygens_on_Hf": 0.43}}, "Si_O_Si_bridges": 40, "oxygens_on_one_Si": 16, "O_O_bonds": 0}, "structure_from_the_learned_potentials": {"cell_angstrom": [10.5, 10.5, 29.0], "elements": "Si Si O O Si O Si O Si Si O O O O O O Si O O Si O O Si O O O O O Si O O O O Si O O Si Si O O Si O Si Si O O Si Si O O O O O O Si O O O O O O O Si O O Si O Si Si O O Si O O O O O O Hf O Hf O O O Hf O O O O O O O Hf O O Hf O O O Hf O Hf Hf Hf Hf O Hf O Hf Hf O Hf O O O O O Hf O O Hf Hf O O Hf Hf O O O O O O O O O Hf Hf O O O Hf O Hf Hf Y Zr O O O O Zr Y Y O O O O O O Y O O O Zr Zr O", "tags": "0101000011100001110111100100111111100110000111000101011000111001111011102221111221112111112212221111212212212112212121122121211112111222112111121111111111111111111111", "positions_angstrom": [[4.026, 0.804, 6.12], [8.739, 4.572, 10.438], [7.85, 9.579, 5.274], [8.078, 5.933, 9.862], [6.425, 9.243, 6.032], [7.815, 1.216, 8.488], [9.622, 6.257, 5.949], [5.628, 2.714, 8.767], [5.034, 7.94, 11.055], [2.851, 2.55, 10.754], [2.127, 5.727, 11.751], [0.784, 2.546, 5.429], [5.471, 4.987, 5.48], [0.204, 5.222, 5.249], [9.85, 6.064, 7.568], [6.119, 7.632, 9.868], [6.955, 2.124, 9.446], [1.752, 9.996, 9.61], [6.724, 6.075, 7.541], [6.657, 6.273, 9.167], [10.22, 4.57, 9.752], [3.613, 3.848, 10.165], [2.166, 4.457, 12.731], [9.876, 7.841, 5.602], [8.093, 5.905, 5.44], [4.886, 9.476, 11.431], [2.8, 4.302, 5.368], [1.184, 4.244, 7.442], [8.619, 9.226, 11.386], [10.106, 9.897, 11.411], [1.657, 6.17, 9.102], [2.231, 1.913, 9.388], [3.405, 3.231, 15.9], [4.728, 4.027, 9.041], [5.635, 5.163, 9.696], [3.598, 0.368, 7.653], [8.024, 10.09, 8.397], [2.155, 6.748, 10.538], [6.08, 0.996, 17.283], [4.524, 2.376, 5.964], [1.084, 0.961, 5.732], [5.212, 10.276, 5.648], [9.383, 9.387, 5.844], [7.468, 10.131, 14.035], [8.592, 4.456, 12.081], [3.862, 1.633, 11.596], [1.238, 4.073, 5.83], [2.177, 0.593, 8.442], [4.113, 4.438, 7.621], [5.815, 10.329, 14.159], [6.049, 7.687, 5.633], [3.646, 7.348, 10.459], [2.629, 0.649, 5.252], [8.189, 9.398, 9.84], [7.659, 3.591, 13.238], [6.734, 9.429, 7.634], [9.28, 9.691, 7.449], [1.032, 0.646, 7.32], [7.926, 3.299, 9.922], [1.797, 3.137, 11.834], [1.106, 7.899, 10.946], [10.432, 10.447, 5.151], [4.257, 4.004, 6.063], [6.464, 1.03, 10.445], [8.414, 7.751, 12.02], [1.141, 9.498, 11.05], [6.776, 2.366, 12.751], [0.467, 5.274, 8.462], [1.66, 9.998, 14.002], [7.665, 10.149, 12.396], [1.98, 9.955, 12.389], [6.55, 6.152, 5.947], [5.269, 9.79, 23.037], [7.735, 8.371, 21.695], [2.719, 9.914, 23.151], [8.763, 3.332, 14.47], [0.85, 3.14, 19.226], [0.936, 9.976, 19.553], [2.204, 2.879, 17.544], [10.242, 9.942, 23.194], [9.571, 1.368, 22.841], [3.461, 8.006, 17.758], [10.469, 8.197, 21.149], [6.658, 4.822, 13.685], [9.338, 4.705, 22.708], [0.81, 8.668, 14.419], [3.453, 1.187, 17.423], [8.849, 6.397, 19.612], [8.967, 9.974, 19.15], [0.79, 8.3, 17.364], [2.83, 6.572, 23.078], [7.759, 4.519, 21.524], [4.865, 1.254, 19.062], [0.334, 3.03, 22.987], [8.204, 6.397, 23.168], [6.49, 9.976, 21.468], [8.805, 6.325, 14.91], [3.632, 4.398, 13.434], [5.174, 4.958, 21.039], [2.141, 6.566, 17.28], [5.298, 1.315, 21.232], [5.051, 8.446, 18.92], [3.974, 8.254, 22.589], [1.664, 3.026, 21.462], [7.747, 10.024, 17.564], [2.486, 8.281, 21.175], [1.375, 9.977, 21.544], [0.024, 1.234, 21.156], [4.026, 1.068, 22.842], [10.043, 1.268, 19.093], [0.041, 4.757, 21.124], [9.396, 8.046, 22.746], [0.144, 6.457, 23.05], [5.273, 8.209, 20.976], [2.564, 4.819, 21.234], [0.817, 1.16, 17.465], [5.551, 1.758, 23.849], [4.739, 4.592, 19.02], [9.501, 9.983, 16.348], [8.421, 2.977, 23.55], [6.7, 6.346, 21.651], [9.609, 4.514, 19.249], [7.809, 0.887, 22.12], [6.092, 3.032, 18.969], [4.093, 4.955, 22.743], [10.149, 4.701, 15.15], [8.682, 7.951, 17.473], [3.568, 2.846, 19.305], [5.627, 4.746, 17.143], [3.25, 3.032, 22.912], [3.836, 10.044, 19.362], [1.066, 6.572, 19.293], [6.389, 10.122, 19.443], [5.322, 6.784, 23.025], [2.504, 1.163, 21.32], [1.457, 6.481, 21.48], [7.038, 3.01, 17.189], [6.21, 8.659, 17.287], [5.782, 4.31, 23.529], [5.955, 6.727, 15.146], [9.92, 1.401, 15.7], [8.844, 2.803, 19.711], [10.047, 8.012, 19.058], [6.611, 2.824, 22.61], [7.06, 6.486, 17.143], [5.556, 0.765, 12.076], [8.435, 4.537, 17.441], [3.331, 6.35, 15.553], [5.998, 2.943, 15.455], [2.925, 4.892, 18.032], [7.352, 6.79, 13.488], [4.335, 7.997, 14.506], [2.213, 9.908, 17.845], [8.611, 1.594, 17.426], [8.211, 0.836, 14.732], [0.418, 6.158, 16.311], [0.965, 4.671, 13.778], [0.864, 0.82, 14.477], [3.098, 9.928, 14.841], [4.594, 1.284, 15.57], [0.419, 3.266, 16.305], [5.772, 6.498, 19.058], [7.895, 8.662, 14.592], [9.898, 8.055, 15.701], [4.732, 4.657, 15.087], [5.441, 7.306, 12.564]]}, "structure_after_r2SCAN": {"cell_angstrom": [10.5, 10.5, 29.0], "elements": "Si Si O O Si O Si O Si Si O O O O O O Si O O Si O O Si O O O O O Si O O O O Si O O Si Si O O Si O Si Si O O Si Si O O O O O O Si O O O O O O O Si O O Si O Si Si O O Si O O O O O O Hf O Hf O O O Hf O O O O O O O Hf O O Hf O O O Hf O Hf Hf Hf Hf O Hf O Hf Hf O Hf O O O O O Hf O O Hf Hf O O Hf Hf O O O O O O O O O Hf Hf O O O Hf O Hf Hf Y Zr O O O O Zr Y Y O O O O O O Y O O O Zr Zr O", "tags": "0101000011100001110111100100111111100110000111000101011000111001111011102221111221112111112212221111212212212112212121122121211112111222112111121111111111111111111111", "positions_angstrom": [[4.026, 0.804, 6.12], [8.751, 4.537, 10.398], [7.85, 9.579, 5.274], [8.065, 5.914, 9.886], [6.425, 9.243, 6.032], [7.815, 1.216, 8.488], [9.622, 6.257, 5.949], [5.628, 2.714, 8.767], [4.989, 7.915, 11.006], [2.789, 2.584, 10.719], [1.892, 5.704, 11.755], [0.784, 2.546, 5.429], [5.471, 4.987, 5.48], [0.204, 5.222, 5.249], [9.85, 6.064, 7.568], [6.085, 7.614, 9.826], [6.946, 2.117, 9.428], [1.774, 9.968, 9.562], [6.724, 6.075, 7.541], [6.653, 6.253, 9.161], [10.219, 4.528, 9.715], [3.569, 3.868, 10.138], [2.083, 4.431, 12.701], [9.876, 7.841, 5.602], [8.093, 5.905, 5.44], [4.79, 9.48, 11.219], [2.8, 4.302, 5.368], [1.184, 4.244, 7.442], [8.66, 9.294, 11.359], [10.136, 9.976, 11.374], [1.61, 6.209, 9.114], [2.19, 1.915, 9.376], [3.363, 3.425, 15.768], [4.72, 4.024, 9.041], [5.643, 5.135, 9.708], [3.598, 0.368, 7.653], [8.024, 10.09, 8.397], [2.092, 6.74, 10.57], [5.979, 1.134, 17.04], [4.524, 2.376, 5.964], [1.084, 0.961, 5.732], [5.212, 10.276, 5.648], [9.383, 9.387, 5.844], [7.295, 10.152, 13.93], [8.649, 4.358, 12.031], [3.803, 1.687, 11.589], [1.238, 4.073, 5.83], [2.177, 0.593, 8.442], [4.113, 4.438, 7.621], [5.641, 10.296, 13.989], [6.049, 7.687, 5.633], [3.622, 7.214, 10.51], [2.629, 0.649, 5.252], [8.193, 9.4, 9.831], [7.619, 3.534, 13.106], [6.734, 9.429, 7.634], [9.28, 9.691, 7.449], [1.032, 0.646, 7.32], [7.906, 3.281, 9.904], [1.713, 3.122, 11.791], [1.121, 7.951, 10.989], [10.432, 10.447, 5.151], [4.257, 4.004, 6.063], [6.448, 0.986, 10.4], [8.458, 7.824, 11.985], [1.168, 9.547, 11.012], [6.698, 2.306, 12.7], [0.467, 5.274, 8.462], [1.665, 10.134, 13.87], [7.707, 10.246, 12.359], [2.039, 10.103, 12.283], [6.55, 6.152, 5.947], [4.924, 9.894, 22.754], [7.39, 8.474, 21.411], [2.374, 10.017, 22.867], [8.757, 3.188, 14.323], [0.802, 3.174, 19.093], [0.71, 10.047, 19.243], [2.139, 3.024, 17.334], [9.897, 10.045, 22.91], [9.226, 1.471, 22.557], [3.412, 8.196, 17.288], [10.098, 8.274, 20.83], [6.659, 4.822, 13.476], [8.992, 4.808, 22.424], [0.794, 8.793, 14.19], [3.351, 1.32, 17.151], [8.679, 6.495, 18.971], [8.772, 10.151, 18.691], [0.708, 8.388, 17.102], [2.485, 6.675, 22.795], [7.414, 4.622, 21.24], [4.722, 1.349, 18.766], [-0.011, 3.134, 22.704], [7.858, 6.5, 22.885], [6.145, 10.079, 21.184], [8.847, 6.418, 14.585], [3.603, 4.402, 13.286], [4.85, 5.059, 20.781], [2.07, 6.674, 16.976], [4.953, 1.418, 20.948], [4.9, 8.597, 18.636], [3.629, 8.357, 22.305], [1.318, 3.13, 21.178], [7.694, 10.178, 16.981], [2.141, 8.384, 20.891], [1.03, 10.08, 21.261], [-0.364, 1.329, 20.85], [3.68, 1.171, 22.558], [9.862, 1.451, 18.759], [-0.336, 4.911, 20.792], [9.051, 8.15, 22.462], [-0.202, 6.56, 22.766], [4.89, 8.352, 20.695], [2.219, 4.922, 20.95], [0.705, 1.32, 17.185], [5.206, 1.861, 23.566], [4.608, 4.668, 18.791], [9.609, 10.11, 15.972], [8.076, 3.08, 23.266], [6.355, 6.449, 21.368], [9.724, 4.758, 18.719], [7.464, 0.99, 21.836], [5.966, 3.098, 18.806], [3.748, 5.058, 22.459], [9.975, 4.77, 15.028], [8.568, 8.185, 17.075], [3.457, 2.961, 19.03], [5.588, 4.874, 17.034], [2.905, 3.135, 22.628], [3.625, 10.138, 19.039], [0.812, 6.604, 18.985], [6.155, 10.183, 19.175], [4.977, 6.887, 22.742], [2.159, 1.266, 21.036], [1.112, 6.584, 21.197], [6.978, 3.137, 17.051], [5.994, 8.805, 16.884], [5.437, 4.413, 23.246], [5.998, 6.647, 15.064], [9.841, 1.541, 15.437], [8.734, 3.132, 19.123], [9.892, 8.23, 18.693], [6.266, 2.928, 22.326], [7.101, 6.537, 17.13], [5.432, 0.704, 11.94], [8.396, 4.681, 16.913], [3.344, 6.424, 15.391], [5.966, 3.127, 15.315], [2.798, 5.066, 17.87], [7.271, 6.819, 13.304], [4.562, 8.274, 15.102], [2.055, 10.07, 17.498], [8.54, 1.695, 17.116], [7.826, 0.775, 14.927], [0.363, 6.281, 16.042], [0.941, 4.523, 13.827], [0.814, 0.972, 14.25], [3.004, 10.092, 14.846], [4.513, 1.518, 15.329], [0.275, 3.541, 16.396], [5.712, 6.669, 18.958], [7.727, 8.697, 14.494], [9.865, 8.13, 15.376], [4.751, 4.833, 14.866], [5.472, 7.395, 12.503]]}, "run_times": ["melt and quench of 2 cells with the learned potential PET-MAD, 64 runs (166 atoms): 2,063 to 6,118 s each on 4 vCPUs (AMD EPYC, Intel Xeon).", "r²SCAN relaxation, 128 runs (166 atoms): 125 to 1,102 s each on 16 vCPUs (AMD EPYC, Intel Xeon).", "HSE06 single point, 4 runs (166 atoms): 423 to 1,475 s each on 16 vCPUs (AMD EPYC, Intel Xeon)."]}